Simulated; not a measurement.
{"fragment": "cyclo[C(CH3)(O)CHCCCH]", "formula": "C6H5O", "face": "Rh(100)", "about": "Part of a network of reactions for the thermal atomic layer deposition of Rh on itself. The slab was cut from the crystal at rev-vdW-DF2's lattice (a = 3.811 Å), and is 7.6 Å thick, with its lowest 60% of atoms held. In rev-vdW-DF2 its surface energy is 14% above that of the lowest face that was tried, (111). In rev-vdW-DF2's tests of this slab with Cl, CO and an adatom, a finer k-mesh than the energies' moved an energy of adsorption by up to 0.01 eV (0.6%), a wider cell (where the site was the same) by 0.007 eV (0.4%), and more held layers by 0.02 eV (1.1%), where the percentages are of those energies' mean size.", "method": "Plane-wave PAW DFT. rev-vdW-DF2 made the structures and vibrations, from starts that learned potentials proposed, and r²SCAN+rVV10, optB88-vdW and RPBE are single points on those structures. optB88-vdW is close kin to rev-vdW-DF2, so their agreement shows little, and RPBE has no dispersion, so it binds large fragments too weakly. A star marks what is adsorbed. Each fragment is alone in its cell on a clean face, where a film that grows is crowded and rough. Energies are electronic, with no zero-point energy unless they say so. The slab is Rh80, with its lowest 48 atoms held, in a cell of 1.16 nm² by 25 Å, with a dipole correction. Its k-mesh is 2×2 shifted for structures and 3×3 for energies, which are extrapolated from a Gaussian smearing of 0.2 eV. Each energy had a search for lower electronic states. rev-vdW-DF2's also tested for a magnet, and the other methods have spin only where it found one. Free molecules and solids were relaxed in rev-vdW-DF2 too, in cells and meshes of their own, and each method has one cutoff for them and the slab. Atoms count as bonded within 1.22 times the sum of their covalent radii plus 0.1 Å, and hollows of different stacking aren't told apart. Wavenumbers are with the slab held still, so by the reduced mass the stretch of a bond to one of its atoms is too low, by up to about half where that atom is much the lighter.", "search": "The learned potential PET-MAD relaxed 112 starts, which were made by docking it at random sites. It then tried 96 changes to the lowest. Another learned potential relaxed 144 more starts. DFT relaxed 2 of the proposed structures.", "known_errors": ["Against 9 binding energies of H, O and small molecules on Ru, Rh and Ir, derived from measurements, the mean absolute error was 0.33 eV (29% of the mean size) in rev-vdW-DF2, 0.49 (43%) in r²SCAN+rVV10, 0.33 (29%) in optB88-vdW and 0.29 (25%) in RPBE. In rev-vdW-DF2, all of them were too strong. RPBE's error is mostly that of NH₃ and two alkanes, which it binds too weakly or not at all. In rev-vdW-DF2, 7 differences between them of over 0.2 eV (0.61 on average) were 25% off, and 100% had the right sign. So rev-vdW-DF2 missed our pass mark (0.2 eV and 25%, with differences under 50% off and 85% right in sign). Trends between faces are barely tested. No measured case had a halogen, a precursor or a large ligand, or was on Mo or a compound.", "A random 75 early fragments were searched again, about three times as hard and from another seed. In rev-vdW-DF2 that found a state over 0.1 eV lower (3% of a mean formation energy) in 6 of them, by at most 0.8 eV. The larger ones among them had had about 50 to 65 starts on PET-MAD, where later ones have 112."], "first_starts_that_became_something_else_on_PET-MAD": {"[CH3][C]12[CH][C][C][CH]1[O]2*": 5, "cyclo[C(CH3)(O)CCCCH]* + H*": 3, "CH3C(O)CHCCCH*": 1}, "formation_energy_eV": {"reaction": "6 CH4(g) + H2O(g) → cyclo[C(CH3)(O)CHCCCH]* + 10.5 H2(g)", "rev-vdW-DF2": 6.16, "r²SCAN+rVV10": 6.75, "optB88-vdW": 6.22, "RPBE": 8.68, "range": "2.52 eV, 36% of their mean size (0.59 eV without RPBE)", "signs": "agree"}, "in_rev-vdW-DF2": {"bonded": "O to 2 Rh; C to 1 Rh (×2); C to 2 Rh (×2)", "bonds_to_the_slab_Å": {"O6–Rh(s)": [2.13, 2.13], "C7–Rh(s)": [2.09], "C9–Rh(s)": [2.03, 2.12], "C10–Rh(s)": [2.03, 2.12], "C11–Rh(s)": [2.09]}, "own_bonds_Å": {"C1–C5": 1.52, "C5–O6": 1.49, "C5–C7": 1.55, "C7–C9": 1.45, "C9–C10": 1.45, "C5–C11": 1.55, "C10–C11": 1.45}, "bader_charge_e": -0.88, "bader_charges_e": {"C1": 0.03, "C5": 0.42, "O6": -0.88, "C7": -0.1, "C9": -0.21, "C10": -0.21, "C11": -0.1}, "work_function_eV": {"clean": 5.37, "with_it": 4.84}, "d_band_centre_of_the_bonded_atoms_when_clean_eV": -1.69, "largest_move_of_a_slab_atom_Å": 0.15, "wavenumbers_cm-1": "130 165 211 231 238 282 310 421 440 459 483 572 606 623 727 766 771 812 827 902 984 1015 1069 1106 1123 1189 1220 1264 1347 1424 1433 2939 3014 3021 3058 3060", "poses_and_their_eV_above_it_on_the_structures_mesh": [["O to 2 Rh; C to 1 Rh (×2); C to 2 Rh (×2)", 0.0], ["O to 2 Rh; C to 2 Rh (×3); C to 1 Rh", 1.01]], "structure_Å": "C1 0.00 0.00 3.89; H2 -0.89 -0.61 4.11; H3 -0.01 0.89 4.53; H4 0.90 -0.59 4.12; C5 0.00 0.41 2.43; O6 0.00 -0.87 1.66; C7 1.20 1.31 2.05; H8 2.16 1.17 2.56; C9 0.72 2.55 1.47; C10 -0.73 2.55 1.47; C11 -1.20 1.31 2.05; H12 -2.16 1.17 2.56; Rh(s) 1.37 -1.40 0.11; Rh(s) -1.37 -1.40 0.11; Rh(s) 1.41 1.22 -0.03; Rh(s) 1.38 3.94 0.15; Rh(s) -1.41 1.22 -0.03; Rh(s) -1.38 3.94 0.15"}, "run_times": ["a search for a fragment's poses with the learned potential PET-MAD (92 atoms): 1,123 s on 16 vCPUs (Intel Xeon).", "relaxations with a learned potential, and not DFT (92 atoms): 24 s on one shared H100.", "rev-vdW-DF2 relaxation of a slab, 3 runs (80 to 92 atoms): 67 to 316 s each on 16 vCPUs (AMD EPYC, Intel Xeon).", "rev-vdW-DF2 single point on a slab, with a search for lower electronic states, 3 runs (80 to 92 atoms): 36 to 509 s each on 16 vCPUs (AMD EPYC).", "r²SCAN+rVV10 single point on a slab, with a search for lower electronic states, 2 runs (80 to 92 atoms): 157 to 233 s each on 16 vCPUs (AMD EPYC).", "optB88-vdW single point on a slab, with a search for lower electronic states, 2 runs (80 to 92 atoms): 80 to 129 s each on 16 vCPUs (AMD EPYC, Intel Xeon).", "RPBE single point on a slab, with a search for lower electronic states, 2 runs (80 to 92 atoms): 95 to 153 s each on 16 vCPUs (Intel Xeon).", "rev-vdW-DF2 force constants of an adsorbate by finite differences in the DFT code, 2 runs (92 atoms): 708 to 852 s each on 16 vCPUs (AMD EPYC)."]}